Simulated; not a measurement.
{"formula": "CsPaSe3", "space_group": "Pm-3m", "property": "band gap", "method": {"name": "HSE06, without phonons or spin–orbit coupling, but for the values that name the coupling", "program": "dft", "known_error": "In our three tests on gaps that end in an empty f level, HSE06 without spin–orbit coupling lay 0 to 1.1 eV above the measured optical gap."}, "notes": ["The change that spin–orbit coupling makes to the gap is from HSE06 made self-consistent with it.", "The remaining notes are on the crystal's structure and ground state.", "Few compounds of Pa have been made, so a missing competing phase is likelier than usual."], "values": {"band_gap_eV": 1.58, "gap_type": "direct", "valence_top_at": "R", "conduction_bottom_at": "R", "least_direct_gap_eV": 1.58, "band_gap_with_spin_orbit_eV": 1.25, "least_direct_gap_with_spin_orbit_eV": 1.25}, "structure": {"cell": {"a": 5.495}, "sites": [["Cs", "1a", 0, 0, 0], ["Pa", "1b", 0.5, 0.5, 0.5], ["Se", "3c", 0, 0.5, 0.5]], "relaxed_in": "r²SCAN+rVV10", "starting_structure": "a calculated one from the Open Quantum Materials Database"}, "ground_state": {"method": "r²SCAN+rVV10", "program": "dft", "energy_above_hull_meV_per_atom": 0, "band_gap_eV": 1.07, "band_gap_with_spin_orbit_eV": 0.74, "magnetic_order": "none"}, "run_times": {"this_property": ["HSE06 single point with band energies, 2 runs (5 atoms): 10 s (3×3×3 k-mesh, bands at 1 k-point) and 52 s (5×5×5 k-mesh, bands at 3 k-points) on 16 vCPUs.", "HSE06+SOC single point with band energies (5 atoms, 3×3×3 k-mesh, bands at 1 k-point): 27 s on 16 vCPUs (AMD EPYC).", "Together these used 24 vCPU-minutes."]}}